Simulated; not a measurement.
{"formula": "Ba4Ag4Si2Te9", "space_group": "Pbam", "property": "effective masses", "method": {"name": "r²SCAN+rVV10 without spin–orbit coupling or phonons, as the bare bands' conductivity masses, averaged over each edge's carriers at 300 K", "program": "The DFT code and BoltzTraP2 26.3.1", "known_error": "In our tests against HSE06 with spin–orbit coupling, r²SCAN's mean masses were 8% off for the electrons of 12 semiconductors and 13% off for the holes of nine, which were mostly too light."}, "notes": ["A carrier's mass is the harmonic mean over directions.", "The distance to the next band is the least at one k-point, among the states within 0.1 eV of the edge.", "Spin–orbit coupling on its heavy atoms can change the masses markedly.", "Coordinates of k are in the reciprocal axes of the conventional cell.", "The remaining notes are on the crystal's structure and ground state.", "r²SCAN+rVV10 puts Cu's and Ag's filled d levels too high, so such a compound's gap is typically 0.6 to 1.1 eV too narrow, and can close."], "values": {"electron_mass_mₑ": 0.39, "electron_masses_by_direction_mₑ": {"along b": 0.25, "along c": 0.32, "along a": 1.7}, "electron_density_of_states_mass_mₑ": 0.76, "effective_density_of_conduction_states_at_300_K_per_cm3": 1.7e+19, "conduction_bottom_at": "near k = (0.25, 0, 0)", "distance_to_the_next_conduction_band_eV": 0.3, "hole_mass_mₑ": 0.34, "hole_masses_by_direction_mₑ": {"along c": 0.31, "along b": 0.33, "along a": 0.4}, "hole_density_of_states_mass_mₑ": 0.32, "effective_density_of_valence_states_at_300_K_per_cm3": 4.6e+18, "valence_top_at": "zone-boundary point k = (0, 0, 0.5)", "distance_to_the_next_valence_band_eV": 0.31}, "structure": {"cell": {"a": 8.658, "b": 13.598, "c": 10.249}, "sites": [["Ag", "4e", 0, 0, 0.1386], ["Ag", "4g", 0.2333, 0.1212, 0], ["Ba", "8i", 0.1186, 0.3246, 0.2407], ["Si", "4h", 0.078, 0.07, 0.5], ["Te", "2c", 0, 0.5, 0], ["Te", "4g", 0.0835, 0.8129, 0], ["Te", "4h", 0.0979, 0.785, 0.5], ["Te", "8i", 0.2448, 0.0632, 0.298]], "relaxed_in": "r²SCAN+rVV10", "starting_structure": "a calculated one from the Open Quantum Materials Database"}, "ground_state": {"method": "r²SCAN+rVV10", "program": "dft", "energy_above_hull_meV_per_atom": 0, "magnetic_order": "none"}, "run_times": {"this_property": ["r²SCAN+rVV10 single point with band energies, 7 runs (38 atoms, 24 k-points): from 26 s (bands at 1 k-point) to 6.9 min (bands at 320 k-points) on 16 vCPUs, summing to 27 min.", "BoltzTraP2, band interpolation and Boltzmann transport (38 atoms, 4 bands, 580 irreducible k-points): 7 s on 4 vCPUs (AMD EPYC).", "Together these used 7.3 vCPU-hours."]}}